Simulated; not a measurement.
{"formula": "MnO", "space_group": "R-3m", "property": "the optical frequencies, with the atoms that move in each", "method": {"name": "lattice dynamics at Γ, starting from the crystal as relaxed in rVV10", "program": "VASP 6.6.1", "run_in": "rVV10", "as_run": ["VASP calculated the vibrations at Γ from displacements in rVV10, for the relaxed crystal, in its magnetic order."], "in_general": "The harmonic frequencies at the zone centre of the primitive cell are calculated in the ground state's own method and magnetic order, for a metal or an insulator. They leave out the longitudinal shift, anharmonicity and the rest of the zone, so they can't show that a crystal is stable. Against 15 or more crystals' measurements, r²SCAN's and HSE06's highest frequency was typically 2 or 3% off, more if soft. Our DFT code gives the force constants, or VASP the forces on displaced atoms, from which our own scripts take them. The scripts impose the crystal's symmetry and the acoustic sum rule, and find the modes."}, "notes": ["VASP calculated the vibrations at Γ from displacements in rVV10, for the relaxed crystal, in its magnetic order."], "structure": {"cell": {"a": 3.195, "c": 7.458}, "sites": [["Mn", "3a", 0, 0, 0], ["O", "3b", 0, 0, 0.5]], "relaxed_in": "rVV10", "starting_structure": "a measured one from the Crystallography Open Database"}, "values": {"lowest_optical_vibration_at_Γ_in_cm⁻¹": 82, "highest_vibration_at_Γ_without_the_longitudinal_shift_in_cm⁻¹": 261}, "notes_on_the_results": {"notes": ["Optical vibrations at Γ in cm⁻¹, each with the element that has the largest share of its kinetic energy: 82 (×2, 77% O), 261 (77% O). In a polar crystal these are the transverse frequencies.", "Each element's frequency in cm⁻¹, if one of its atoms moved in every primitive cell, all in step, with the other atoms held, as a root mean square over sites and directions: Mn 78 and O 145. That leaves out the forces between an atom and its own copies, the nearest 3.1 Å away, so an atom that moved alone could be far faster. The root mean square of all the frequencies at Γ, with the three acoustic ones as zero, is 117 cm⁻¹."]}, "run_times": {"this_calculation": ["VASP, rVV10 forces in one displaced cell for Γ phonons, 2 runs (4 atoms, 500 k-points, spin-polarised): 1.9 to 2.0 min each on 16 vCPUs (AMD EPYC)."]}}